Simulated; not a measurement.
{"formula": "Hf2IrGa", "space_group": "P2_1/m", "property": "plasma frequency and Fermi velocity", "method": {"name": "r²SCAN", "program": "The DFT code and BoltzTraP2 26.3.1", "known_error": "In our tests on 28 metals, its plasma frequencies missed the measured ones by 13% in the median and were mostly too high, most of all in the magnets Fe and FeSn, at 1.7 and 2.6 times the measured."}, "notes": ["BoltzTraP2 interpolated the bands from 2728 irreducible k-points. The sums over the Fermi surface are at 300 K, without spin–orbit coupling. The plasma frequency is Drude's, unscreened. All electrons are taken to have one mean free path λ, which isn't calculated. Correlations that make electrons heavier are left out."], "values": {"plasma_frequency_eV": 2.37, "rms_fermi_velocity_1e5_m_per_s": 3.31, "resistivity_times_mean_free_path_1e-16_ohm_m2": 31.3, "lowest_plasma_frequency_eV": 1.85, "highest_plasma_frequency_eV": 3.01, "resistivity_times_mean_free_path_along_best_axis_1e-16_ohm_m2": 21.3, "resistivity_times_mean_free_path_along_worst_axis_1e-16_ohm_m2": 47.0}, "structure": {"cell": {"a": 5.433, "b": 4.225, "c": 6.901, "beta": 110.45}, "sites": [["Hf", "2e", 0.1936, 0.25, 0.4349], ["Hf", "2e", 0.2348, 0.25, 0.9165], ["Ir", "2e", 0.6524, 0.25, 0.2936], ["Ga", "2e", 0.6828, 0.25, 0.7838]], "relaxed_in": "r²SCAN", "starting_structure": "a calculated one from the Alexandria database"}, "ground_state": {"method": "r²SCAN", "program": "dft", "energy_above_hull_meV_per_atom": 4, "magnetic_order": "none"}, "notes_on_the_results": {"notes": ["The plasma frequency is 3.01 eV at 4° from c, 2.10 along b and 1.85 at 4° from the normal to the bc plane, with a root mean square of 2.37. On their own k-mesh, these sums have 0.36 states per eV and atom at the Fermi level.", "The resistivity times λ is 21.3 × 10⁻¹⁶ Ω m² at 3° from c, 35.9 along b and 47.0 at 3° from the normal to the bc plane, with a harmonic mean of 31.3."]}, "run_times": {"this_property": ["r²SCAN single point with band energies, 8 runs (8 atoms, 294 k-points): from 12 s (bands at 144 k-points) to 31 s (bands at 1,364 k-points) on 16 vCPUs (AMD EPYC), summing to 2.8 min.", "BoltzTraP2, band interpolation and Boltzmann transport, 4 runs (8 atoms): from 4 s (6 bands, 144 irreducible k-points) to 43 s (6 bands, 2,728 irreducible k-points) on 4 vCPUs (AMD EPYC), summing to 60 s.", "Together these used 49 vCPU-minutes."]}}